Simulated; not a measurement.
{"formula": "MgAu6Ge", "space_group": "P4/mmm", "property": "optical response and colour of a metal", "method": {"name": "r²SCAN", "program": "dft", "known_error": "In our tests on 21 metals, its reflectance near 633 nm missed the measured one by 4 percentage points in the median, but by 19 to 28 in copper, TiN and AuAl₂, and in an earlier test by 38 in VN."}, "notes": ["The spectrum is that of independent particles, without local fields or spin–orbit coupling. The free electrons' damping isn't calculated, but taken as 0.1 eV. The transitions between bands are smeared by 0.1 eV, and their lifetimes, which would smooth peaks and dips, are left out.", "A reflectance is a flat surface's at normal incidence, and the colour is that of its mirror reflection in daylight. They and ε are means over polarisations. The film is free-standing and has that mean ε, and the sunlight is AM1.5G. The sphere is far smaller than the wavelength, and a value for a range is a mean over photon energy.", "r²SCAN puts the filled d bands of Au too high, so any transitions from them begin too low, in a true metal by some tenths of an eV.", "The lowest plasmon is taken as the first energy at which ε₁ rises through zero with an ε₂ under 2, or under 5 if that zero is sharp."], "values": {"unscreened_plasma_energy_of_free_electrons_eV": 5.78, "least_unscreened_plasma_energy_over_polarisations_eV": 5.65, "polarisation_of_plasmon_and_onset": "none, as they are those of the mean ε", "lowest_plasmon_eV": null, "interband_onset_eV": null, "reflectance_percent": {"450 nm": 54, "550 nm": 66, "633 nm": 71, "650 nm": 72}, "permittivity_at_633_nm": {"ε1": -14, "ε2": 15}, "interband_ε2": {"0.5 eV": 118, "0.75 eV": 102, "1 eV": 47, "1.25 eV": 29, "1.5 eV": 20, "2 eV": 14, "3 eV": 10, "5 eV": 5.8}, "plasmonic_quality_−ε1/ε2_at_633_nm": 0.93, "colour_CIELAB": {"L*": 85, "a*": 1, "b*": 10, "C*": 10}, "sunlight_absorbed_by_an_opaque_piece_percent": 27, "daylight_through_a_10_nm_film_percent": 30, "width_of_hyperbolic_range_eV": 0.0, "absorption_of_a_small_sphere_in_water_um2_per_um3": {"400 to 700 nm": 20, "700 to 1350 nm": 3.0}, "mean_interband_ε2_from_800_to_2500_nm": 61}, "structure": {"cell": {"a": 4.109, "c": 8.327}, "sites": [["Mg", "1a", 0, 0, 0], ["Au", "1c", 0.5, 0.5, 0], ["Au", "1d", 0.5, 0.5, 0.5], ["Au", "4i", 0, 0.5, 0.2448], ["Ge", "1b", 0, 0, 0.5]], "relaxed_in": "r²SCAN", "starting_structure": "a calculated one from the Alexandria database"}, "ground_state": {"method": "r²SCAN", "program": "dft", "energy_above_hull_meV_per_atom": 102, "magnetic_order": "none"}, "notes_on_the_results": {"notes": ["The free electrons' plasma energy is 5.78 eV (5.8 across c and 5.6 along c). The mean ε₁ first rises through zero at 9.35 eV, but with an ε₂ of 2.6 that is too damped to count as a plasmon. With such a loss a zero counts only if its width is under a fifth of its energy, and this one's width is 6.81 eV. The mean ε has no plasmon up to 22 eV.", "Up to 8 eV, the mean ε₂ of the transitions between bands has a local peak of 128 at 0.6 eV. It is already over 1 at 0.3 eV, the lowest energy that is looked at, so no onset is given.", "The absorption of a small sphere of it in water has no strong, clear peak between 0.5 and 5 eV, but rises to 88 μm² per μm³ by 5 eV. The sphere's plasmon needs ε₁ near −3.5 and a small ε₂."]}, "run_times": {"this_property": ["r²SCAN single point with independent-particle optics (8 atoms, 432 k-points, 113 bands, k·p interpolation between the k-points): 64 s on 4 vCPUs (Intel Xeon)."]}}